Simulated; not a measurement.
{"material": "amorphous Si₀.₈Zr₀.₂O₁.₄₅N₀.₃₆ on 4H-SiC", "family": "amorphous insulators on GaN and silicon carbide", "design": {"channel": "4H-SiC", "host": "Si", "guest": "Zr", "share": 0.2, "nitrogen": 0.2}, "what": "one periodic stack of amorphous Si₀.₈Zr₀.₂O₁.₄₅N₀.₃₆ and 4H-SiC(0001), with two interfaces", "formula": "Zr8C120H24N16O66Si151", "method": "Quenched from the melt with the learned potential PET-MAD, and partly relaxed in r²SCAN with the channel's inner planes held. The barriers use this stack's line-up, HSE06 edges for the channel, and dielectric-dependent PBE0 edges for the vibrating glass. The channel is two mirrored halves, whose backs are capped with hydrogen and face each other across a gap.", "check_against_measurements": {"summary": "Barriers for holes were compared with 18 photoemission values from three groups, mostly of simple oxides on GaN. A change of insulator within one group's values was 0.63 eV off, against 1.03 eV for predicting no change, but among the metal oxides alone it was hardly better than predicting no change. Barriers for electrons failed the same check (1.6 eV off, no better than no change), and oxynitrides, the interface's own dipole and the other properties are unchecked.", "properties": {"barrier for holes": {"bar": "missed, with an error in a change of 0.63 eV, where 0.5 was allowed and predicting no change gives 1.03", "least_change_taken_as_resolved": "0.65 eV"}}, "failed": {"barrier for electrons": "an error in a change of 1.63 eV, against a bar of 0.50 and 1.60 for predicting no change"}}, "known_limit": "Against 12 measured cases on GaN and SiC, ten of this method's conduction edges were within about 0.8 eV, as often high as low. MgO's was about 3 eV too low, and that of an oxide of Al and Ti 1.5 eV too high. So a change in the barrier for electrons between insulators was no better than predicting none.", "caveats": ["By our own rule, a cell is partly crystallised if its cations' strongest Bragg peak is over half a perfect crystal's. Glassy ones have 0.15 to 0.4 of it, and some lie between.", "The hybrid's gaps of these glasses can miss those of real films by about 2 eV either way. Silica's is 9.9 eV against a measured 8.9 (Afanas'ev and Stesmans, 2000), and MgO's barriers on GaN are 2.3 eV for holes and 0.1 for electrons, against a measured 1.2 and 2.8 (Supardan and colleagues, 2019)."], "against_photoemission": "This very pair wasn't compared. In the check's SiO₂ on 4H-SiC, the insulator's conduction edge over the channel's valence edge is 0.13 eV above one group's measured value, and the barrier for holes is 0.88 eV above one group's measured value. Nitrogen moves the valence edge, and this design may miss by another amount.", "quench_ps": 13.8, "partly_crystallised": false, "strongest_bragg_peak_of_the_cations": 0.299, "barriers_ev": {"electrons": 1.668, "holes": 1.971}, "r2scan_gap_at_one_k_point_ev": 2.653, "largest_force_left_ev_angstrom": 0.088, "structure_from_learned_potential": {"lattice_angstrom": [[9.228, 5.328, 0.0], [-9.228, 5.328, 0.0], [0.0, 0.0, 45.815]], "sites_fractional": [["Si", 0.0004, 0.5073, 0.5989], ["Si", 0.1678, 0.8363, 0.5974], ["Si", 0.005, 0.0086, 0.5958], ["Si", 0.1672, 0.3433, 0.5996], ["Si", 0.3359, 0.6692, 0.5961], ["Si", 0.3313, 0.1696, 0.5996], ["Si", 0.5023, 0.5048, 0.598], ["Si", 0.6777, 0.8366, 0.5998], ["Si", 0.4992, 0.9992, 0.5954], ["Si", 0.6624, 0.3318, 0.5977], ["Si", 0.8357, 0.6709, 0.5999], ["Si", 0.8336, 0.1693, 0.5983], ["C", 0.1676, 0.6691, 0.5835], ["C", 0.3327, 0.0032, 0.5841], ["C", 0.1712, 0.177, 0.5843], ["C", 0.3351, 0.5028, 0.5844], ["C", 0.507, 0.8345, 0.5842], ["C", 0.4987, 0.3352, 0.5848], ["C", 0.6706, 0.6694, 0.585], ["C", 0.8351, 0.0044, 0.5842], ["C", 0.6667, 0.1678, 0.5842], ["C", 0.8312, 0.5014, 0.5856], ["C", 0.0012, 0.8361, 0.5845], ["C", 0.9993, 0.3385, 0.5856], ["Si", 0.1664, 0.6668, 0.5428], ["Si", 0.3325, 0.0006, 0.543], ["Si", 0.1682, 0.1693, 0.5433], ["Si", 0.3334, 0.4999, 0.5431], ["Si", 0.5019, 0.8332, 0.543], ["Si", 0.4995, 0.3335, 0.5434], ["Si", 0.6677, 0.6673, 0.5435], ["Si", 0.8329, 0.0004, 0.5431], ["Si", 0.6668, 0.167, 0.5429], ["Si", 0.8327, 0.5004, 0.5437], ["Si", 0.0, 0.8333, 0.5432], ["Si", 0.0, 0.3343, 0.5437], ["C", 0.1667, 0.5, 0.5296], ["C", 0.3333, 0.8333, 0.5296], ["C", 0.1667, 1.0, 0.5296], ["C", 0.3333, 0.3333, 0.5296], ["C", 0.5, 0.6667, 0.5296], ["C", 0.5, 0.1667, 0.5296], ["C", 0.6667, 0.5, 0.5296], ["C", 0.8333, 0.8333, 0.5296], ["C", 0.6667, 1.0, 0.5296], ["C", 0.8333, 0.3333, 0.5296], ["C", 0.0, 0.6667, 0.5296], ["C", 0.0, 0.1667, 0.5296], ["Si", 0.1667, 0.5, 0.4882], ["Si", 0.3333, 0.8333, 0.4882], ["Si", 0.1667, 1.0, 0.4882], ["Si", 0.3333, 0.3333, 0.4882], ["Si", 0.5, 0.6667, 0.4882], ["Si", 0.5, 0.1667, 0.4882], ["Si", 0.6667, 0.5, 0.4882], ["Si", 0.8333, 0.8333, 0.4882], ["Si", 0.6667, 1.0, 0.4882], ["Si", 0.8333, 0.3333, 0.4882], ["Si", 0.0, 0.6667, 0.4882], ["Si", 0.0, 0.1667, 0.4882], ["C", 0.1667, 0.6667, 0.4745], ["C", 0.3333, 0.0, 0.4745], ["C", 0.1667, 0.1667, 0.4745], ["C", 0.3333, 0.5, 0.4745], ["C", 0.5, 0.8333, 0.4745], ["C", 0.5, 0.3333, 0.4745], ["C", 0.6667, 0.6667, 0.4745], ["C", 0.8333, 0.0, 0.4745], ["C", 0.6667, 0.1667, 0.4745], ["C", 0.8333, 0.5, 0.4745], ["C", 0.0, 0.8333, 0.4745], ["C", 0.0, 0.3333, 0.4745], ["Si", 0.1667, 0.6667, 0.4333], ["Si", 0.3333, 0.0, 0.4333], ["Si", 0.1667, 0.1667, 0.4333], ["Si", 0.3333, 0.5, 0.4333], ["Si", 0.5, 0.8333, 0.4333], ["Si", 0.5, 0.3333, 0.4333], ["Si", 0.6667, 0.6667, 0.4333], ["Si", 0.8333, 0.0, 0.4333], ["Si", 0.6667, 0.1667, 0.4333], ["Si", 0.8333, 0.5, 0.4333], ["Si", 0.0, 0.8333, 0.4333], ["Si", 0.0, 0.3333, 0.4333], ["C", 1.0, 0.5, 0.4197], ["C", 0.1667, 0.8333, 0.4197], ["C", 0.0, 0.0, 0.4197], ["C", 0.1667, 0.3333, 0.4197], ["C", 0.3333, 0.6667, 0.4197], ["C", 0.3333, 0.1667, 0.4197], ["C", 0.5, 0.5, 0.4197], ["C", 0.6667, 0.8333, 0.4197], ["C", 0.5, 1.0, 0.4197], ["C", 0.6667, 0.3333, 0.4197], ["C", 0.8333, 0.6667, 0.4197], ["C", 0.8333, 0.1667, 0.4197], ["Si", 1.0, 0.5, 0.3783], ["Si", 0.1667, 0.8333, 0.3783], ["Si", 0.0, 0.0, 0.3783], ["Si", 0.1667, 0.3333, 0.3783], ["Si", 0.3333, 0.6667, 0.3783], ["Si", 0.3333, 0.1667, 0.3783], ["Si", 0.5, 0.5, 0.3783], ["Si", 0.6667, 0.8333, 0.3783], ["Si", 0.5, 1.0, 0.3783], ["Si", 0.6667, 0.3333, 0.3783], ["Si", 0.8333, 0.6667, 0.3783], ["Si", 0.8333, 0.1667, 0.3783], ["C", 0.1667, 0.6667, 0.3646], ["C", 0.3333, 0.0, 0.3646], ["C", 0.1667, 0.1667, 0.3646], ["C", 0.3333, 0.5, 0.3646], ["C", 0.5, 0.8333, 0.3646], ["C", 0.5, 0.3333, 0.3646], ["C", 0.6667, 0.6667, 0.3646], ["C", 0.8333, 0.0, 0.3646], ["C", 0.6667, 0.1667, 0.3646], ["C", 0.8333, 0.5, 0.3646], ["C", 0.0, 0.8333, 0.3646], ["C", 0.0, 0.3333, 0.3646], ["H", 0.1667, 0.6667, 0.3412], ["H", 0.3333, 0.0, 0.3412], ["H", 0.1667, 0.1667, 0.3412], ["H", 0.3333, 0.5, 0.3412], ["H", 0.5, 0.8333, 0.3412], ["H", 0.5, 0.3333, 0.3412], ["H", 0.6667, 0.6667, 0.3412], ["H", 0.8333, 0.0, 0.3412], ["H", 0.6667, 0.1667, 0.3412], ["H", 0.8333, 0.5, 0.3412], ["H", 0.0, 0.8333, 0.3412], ["H", 0.0, 0.3333, 0.3412], ["Si", 0.9972, 0.5002, 0.0], ["Si", 0.1679, 0.8393, 0.0015], ["Si", 0.9995, 0.0059, 0.9989], ["Si", 0.1635, 0.3337, 0.0002], ["Si", 0.3302, 0.6691, 0.9991], ["Si", 0.3305, 0.1693, 0.9989], ["Si", 0.4967, 0.5005, 0.0011], ["Si", 0.668, 0.831, 0.9996], ["Si", 0.5025, 0.0047, 0.9996], ["Si", 0.664, 0.3341, 0.0019], ["Si", 0.8334, 0.6619, 0.9985], ["Si", 0.828, 0.1655, 0.9982], ["C", 0.1645, 0.6681, 0.0136], ["C", 0.3363, 0.0051, 0.0136], ["C", 0.1661, 0.1682, 0.0141], ["C", 0.3314, 0.5031, 0.0133], ["C", 0.5001, 0.8346, 0.0125], ["C", 0.4972, 0.3341, 0.0145], ["C", 0.6675, 0.6648, 0.0131], ["C", 0.8311, 0.0013, 0.0129], ["C", 0.6667, 0.1687, 0.014], ["C", 0.832, 0.4993, 0.0143], ["C", 0.9962, 0.8343, 0.0125], ["C", 0.9955, 0.3322, 0.0128], ["Si", 0.1664, 0.6667, 0.0549], ["Si", 0.3343, 0.0015, 0.0549], ["Si", 0.1668, 0.1667, 0.0549], ["Si", 0.333, 0.5006, 0.0548], ["Si", 0.5, 0.8336, 0.0544], ["Si", 0.499, 0.3331, 0.0553], ["Si", 0.6673, 0.6663, 0.0547], ["Si", 0.8331, 0.0006, 0.0545], ["Si", 0.6669, 0.1669, 0.0551], ["Si", 0.8332, 0.5001, 0.0552], ["Si", 0.9988, 0.8334, 0.0544], ["Si", 0.9986, 0.3325, 0.0545], ["C", 0.1667, 0.5, 0.0686], ["C", 0.3333, 0.8333, 0.0686], ["C", 0.1667, 1.0, 0.0686], ["C", 0.3333, 0.3333, 0.0686], ["C", 0.5, 0.6667, 0.0686], ["C", 0.5, 0.1667, 0.0686], ["C", 0.6667, 0.5, 0.0686], ["C", 0.8333, 0.8333, 0.0686], ["C", 0.6667, 1.0, 0.0686], ["C", 0.8333, 0.3333, 0.0686], ["C", 0.0, 0.6667, 0.0686], ["C", 0.0, 0.1667, 0.0686], ["Si", 0.1667, 0.5, 0.1099], ["Si", 0.3333, 0.8333, 0.1099], ["Si", 0.1667, 1.0, 0.1099], ["Si", 0.3333, 0.3333, 0.1099], ["Si", 0.5, 0.6667, 0.1099], ["Si", 0.5, 0.1667, 0.1099], ["Si", 0.6667, 0.5, 0.1099], ["Si", 0.8333, 0.8333, 0.1099], ["Si", 0.6667, 1.0, 0.1099], ["Si", 0.8333, 0.3333, 0.1099], ["Si", 0.0, 0.6667, 0.1099], ["Si", 0.0, 0.1667, 0.1099], ["C", 0.1667, 0.6667, 0.1237], ["C", 0.3333, 0.0, 0.1237], ["C", 0.1667, 0.1667, 0.1237], ["C", 0.3333, 0.5, 0.1237], ["C", 0.5, 0.8333, 0.1237], ["C", 0.5, 0.3333, 0.1237], ["C", 0.6667, 0.6667, 0.1237], ["C", 0.8333, 0.0, 0.1237], ["C", 0.6667, 0.1667, 0.1237], ["C", 0.8333, 0.5, 0.1237], ["C", 0.0, 0.8333, 0.1237], ["C", 0.0, 0.3333, 0.1237], ["Si", 0.1667, 0.6667, 0.1649], ["Si", 0.3333, 0.0, 0.1649], ["Si", 0.1667, 0.1667, 0.1649], ["Si", 0.3333, 0.5, 0.1649], ["Si", 0.5, 0.8333, 0.1649], ["Si", 0.5, 0.3333, 0.1649], ["Si", 0.6667, 0.6667, 0.1649], ["Si", 0.8333, 0.0, 0.1649], ["Si", 0.6667, 0.1667, 0.1649], ["Si", 0.8333, 0.5, 0.1649], ["Si", 0.0, 0.8333, 0.1649], ["Si", 0.0, 0.3333, 0.1649], ["C", 1.0, 0.5, 0.1785], ["C", 0.1667, 0.8333, 0.1785], ["C", 0.0, 0.0, 0.1785], ["C", 0.1667, 0.3333, 0.1785], ["C", 0.3333, 0.6667, 0.1785], ["C", 0.3333, 0.1667, 0.1785], ["C", 0.5, 0.5, 0.1785], ["C", 0.6667, 0.8333, 0.1785], ["C", 0.5, 1.0, 0.1785], ["C", 0.6667, 0.3333, 0.1785], ["C", 0.8333, 0.6667, 0.1785], ["C", 0.8333, 0.1667, 0.1785], ["Si", 1.0, 0.5, 0.2198], ["Si", 0.1667, 0.8333, 0.2198], ["Si", 0.0, 0.0, 0.2198], ["Si", 0.1667, 0.3333, 0.2198], ["Si", 0.3333, 0.6667, 0.2198], ["Si", 0.3333, 0.1667, 0.2198], ["Si", 0.5, 0.5, 0.2198], ["Si", 0.6667, 0.8333, 0.2198], ["Si", 0.5, 1.0, 0.2198], ["Si", 0.6667, 0.3333, 0.2198], ["Si", 0.8333, 0.6667, 0.2198], ["Si", 0.8333, 0.1667, 0.2198], ["C", 0.1667, 0.6667, 0.2336], ["C", 0.3333, 0.0, 0.2336], ["C", 0.1667, 0.1667, 0.2336], ["C", 0.3333, 0.5, 0.2336], ["C", 0.5, 0.8333, 0.2336], ["C", 0.5, 0.3333, 0.2336], ["C", 0.6667, 0.6667, 0.2336], ["C", 0.8333, 0.0, 0.2336], ["C", 0.6667, 0.1667, 0.2336], ["C", 0.8333, 0.5, 0.2336], ["C", 0.0, 0.8333, 0.2336], ["C", 0.0, 0.3333, 0.2336], ["H", 0.1667, 0.6667, 0.2569], ["H", 0.3333, 0.0, 0.2569], ["H", 0.1667, 0.1667, 0.2569], ["H", 0.3333, 0.5, 0.2569], ["H", 0.5, 0.8333, 0.2569], ["H", 0.5, 0.3333, 0.2569], ["H", 0.6667, 0.6667, 0.2569], ["H", 0.8333, 0.0, 0.2569], ["H", 0.6667, 0.1667, 0.2569], ["H", 0.8333, 0.5, 0.2569], ["H", 0.0, 0.8333, 0.2569], ["H", 0.0, 0.3333, 0.2569], ["N", 0.1741, 0.8221, 0.636], ["Si", 0.5055, 0.5203, 0.6692], ["O", 0.5727, 0.2989, 0.8692], ["O", 0.1305, 0.9794, 0.9198], ["O", 0.0202, 0.1182, 0.7414], ["O", 0.8042, 0.7314, 0.8274], ["O", 0.6994, 0.2604, 0.7978], ["O", 0.638, 0.3051, 0.6337], ["O", 0.1018, 0.2257, 0.6797], ["O", 0.8741, 0.4728, 0.9112], ["O", 0.7519, 0.0573, 0.7594], ["N", 0.5138, 0.6658, 0.9164], ["O", 0.6869, 0.019, 0.8149], ["Si", 0.5054, 0.3349, 0.9526], ["O", 0.069, 0.1268, 0.8333], ["Si", 0.6586, 0.0791, 0.9408], ["O", 0.0779, 0.9143, 0.7331], ["O", 0.7102, 0.836, 0.6353], ["Si", 0.4039, 0.9937, 0.693], ["O", 0.0948, 0.4625, 0.6887], ["O", 0.2755, 0.1439, 0.8684], ["Zr", 0.3505, 0.7226, 0.9222], ["O", 0.0097, 0.9035, 0.867], ["O", 0.4772, 0.9742, 0.6309], ["Si", 0.1773, 0.3934, 0.6704], ["Si", 0.9578, 0.7681, 0.8424], ["Si", 0.4935, 0.255, 0.6542], ["O", 0.3646, 0.5269, 0.86], ["O", 0.5079, 0.5148, 0.6333], ["N", 0.81, 0.8052, 0.9132], ["O", 0.4667, 0.4664, 0.7383], ["Si", 0.9665, 0.9315, 0.9044], ["Si", 0.4242, 0.1579, 0.8567], ["O", 0.2227, 0.7775, 0.7351], ["Si", 0.6358, 0.9355, 0.7834], ["O", 0.8269, 0.384, 0.682], ["O", 0.94, 0.2651, 0.812], ["Zr", 0.7988, 0.4471, 0.7702], ["O", 0.7274, 0.5847, 0.7777], ["Si", 0.0082, 0.6808, 0.6508], ["N", 0.3421, 0.1918, 0.9608], ["Si", 0.1055, 0.0915, 0.8654], ["O", 0.8025, 0.1537, 0.962], ["Si", 0.0219, 0.5963, 0.8923], ["O", 0.3105, 0.6575, 0.8178], ["O", 0.8114, 0.1134, 0.704], ["Zr", 0.1229, 0.6599, 0.8217], ["Si", 0.4479, 0.4908, 0.9191], ["N", 0.2959, 0.1576, 0.7663], ["Si", 0.1249, 0.8175, 0.7134], ["O", 0.463, 0.0071, 0.7252], ["Si", 0.222, 0.459, 0.8815], ["O", 0.3221, 0.672, 0.9635], ["O", 0.0104, 0.032, 0.964], ["Si", 0.3375, 0.8267, 0.6444], ["O", 0.3466, 0.4912, 0.6788], ["O", 0.5223, 0.0205, 0.9638], ["O", 0.6652, 0.1834, 0.914], ["O", 0.5196, 0.5627, 0.8149], ["Si", 0.1847, 0.8721, 0.9322], ["O", 0.9856, 0.5026, 0.9644], ["O", 0.0883, 0.8266, 0.8179], ["O", 0.023, 0.0322, 0.6302], ["Zr", 0.4638, 0.125, 0.7827], ["Si", 0.3645, 0.5419, 0.8247], ["O", 0.1664, 0.378, 0.6344], ["Si", 0.3969, 0.8513, 0.744], ["N", 0.0258, 0.6757, 0.6892], ["O", 0.7836, 0.8733, 0.7262], ["O", 0.8244, 0.1694, 0.634], ["N", 0.2739, 0.3914, 0.9099], ["O", 0.3364, 0.6848, 0.6319], ["Si", 0.8457, 0.0408, 0.733], ["N", 0.1811, 0.5872, 0.8923], ["O", 0.4963, 0.4822, 0.9646], ["Zr", 0.7483, 0.1854, 0.6717], ["O", 0.6475, 0.3342, 0.9655], ["Si", 0.6793, 0.6742, 0.801], ["O", 0.2362, 0.9581, 0.6908], ["N", 0.9879, 0.6371, 0.858], ["N", 0.3322, 0.1711, 0.6375], ["O", 0.4552, 0.7499, 0.7313], ["Zr", 0.1259, 0.0663, 0.6665], ["Si", 0.9216, 0.5747, 0.9416], ["Zr", 0.1575, 0.1915, 0.9367], ["O", 0.5216, 0.1411, 0.6765], ["O", 0.3882, 0.8491, 0.6782], ["O", 0.4168, 0.1485, 0.8218], ["Si", 0.674, 0.8067, 0.9289], ["O", 0.5277, 0.3943, 0.9191], ["Si", 0.783, 0.7735, 0.6606], ["O", 0.8378, 0.6363, 0.9626], ["Zr", 0.6008, 0.6892, 0.7331], ["O", 0.932, 0.8925, 0.677], ["N", 0.0523, 0.7118, 0.9209], ["O", 0.9767, 0.5375, 0.7938], ["Si", 0.6332, 0.1893, 0.8797], ["O", 0.1564, 0.3322, 0.9652], ["O", 0.9174, 0.4785, 0.734], ["O", 0.676, 0.8157, 0.9647], ["Si", 0.0832, 0.2836, 0.8278], ["O", 0.1805, 0.8599, 0.9668], ["N", 0.8563, 0.6858, 0.6381], ["Si", 0.1577, 0.09, 0.7412], ["O", 0.4766, 0.0458, 0.8693], ["O", 0.6299, 0.9352, 0.9223], ["Si", 0.9701, 0.4974, 0.7003], ["O", 0.0889, 0.3521, 0.8598], ["O", 0.336, 0.9006, 0.9189], ["Si", 0.4133, 0.2974, 0.7417], ["O", 0.2325, 0.389, 0.8108], ["N", 0.0277, 0.1103, 0.8959], ["O", 0.2835, 0.1981, 0.7155], ["N", 0.4655, 0.9247, 0.777], ["N", 0.6448, 0.6676, 0.6843], ["O", 0.7589, 0.2154, 0.8559], ["N", 0.6478, 0.7846, 0.7797], ["Si", 0.7704, 0.1913, 0.8213], ["O", 0.9999, 0.5367, 0.6345], ["O", 0.5156, 0.3756, 0.6777], ["O", 0.5656, 0.2941, 0.751]]}, "structure_after_r2scan": {"lattice_angstrom": [[9.228, 5.328, 0.0], [-9.228, 5.328, 0.0], [0.0, 0.0, 45.815]], "sites_fractional": [["Si", 0.0005, 0.5045, 0.5988], ["Si", 0.1682, 0.8338, 0.5976], ["Si", 0.0054, 0.0069, 0.5962], ["Si", 0.1674, 0.341, 0.5996], ["Si", 0.3362, 0.6672, 0.5962], ["Si", 0.332, 0.1673, 0.5999], ["Si", 0.5025, 0.5025, 0.5979], ["Si", 0.678, 0.8344, 0.5999], ["Si", 0.4997, 0.9973, 0.5957], ["Si", 0.6629, 0.3296, 0.5979], ["Si", 0.836, 0.6687, 0.5998], ["Si", 0.834, 0.167, 0.5984], ["C", 0.1679, 0.667, 0.5836], ["C", 0.3332, 0.0014, 0.5842], ["C", 0.1715, 0.175, 0.5846], ["C", 0.3353, 0.5011, 0.5845], ["C", 0.5073, 0.8331, 0.5844], ["C", 0.4993, 0.3336, 0.5849], ["C", 0.6704, 0.6673, 0.585], ["C", 0.8356, 0.0025, 0.5843], ["C", 0.667, 0.166, 0.5844], ["C", 0.8315, 0.4992, 0.5856], ["C", 0.0018, 0.8348, 0.5846], ["C", 0.9995, 0.3364, 0.5856], ["Si", 0.1664, 0.6664, 0.5429], ["Si", 0.3325, 0.0002, 0.5431], ["Si", 0.1684, 0.1691, 0.5434], ["Si", 0.3334, 0.4996, 0.5432], ["Si", 0.5022, 0.833, 0.5431], ["Si", 0.4994, 0.3331, 0.5435], ["Si", 0.6678, 0.667, 0.5436], ["Si", 0.833, 0.0002, 0.5432], ["Si", 0.6668, 0.1665, 0.5431], ["Si", 0.8325, 0.4998, 0.5437], ["Si", 0.0003, 0.8331, 0.5433], ["Si", 0.9999, 0.3339, 0.5437], ["C", 0.1667, 0.5, 0.5296], ["C", 0.3333, 0.8333, 0.5296], ["C", 0.1667, 1.0, 0.5296], ["C", 0.3333, 0.3333, 0.5296], ["C", 0.5, 0.6667, 0.5296], ["C", 0.5, 0.1667, 0.5296], ["C", 0.6667, 0.5, 0.5296], ["C", 0.8333, 0.8333, 0.5296], ["C", 0.6667, 1.0, 0.5296], ["C", 0.8333, 0.3333, 0.5296], ["C", 0.0, 0.6667, 0.5296], ["C", 0.0, 0.1667, 0.5296], ["Si", 0.1667, 0.5, 0.4882], ["Si", 0.3333, 0.8333, 0.4882], ["Si", 0.1667, 1.0, 0.4882], ["Si", 0.3333, 0.3333, 0.4882], ["Si", 0.5, 0.6667, 0.4882], ["Si", 0.5, 0.1667, 0.4882], ["Si", 0.6667, 0.5, 0.4882], ["Si", 0.8333, 0.8333, 0.4882], ["Si", 0.6667, 1.0, 0.4882], ["Si", 0.8333, 0.3333, 0.4882], ["Si", 0.0, 0.6667, 0.4882], ["Si", 0.0, 0.1667, 0.4882], ["C", 0.1667, 0.6667, 0.4745], ["C", 0.3333, 0.0, 0.4745], ["C", 0.1667, 0.1667, 0.4745], ["C", 0.3333, 0.5, 0.4745], ["C", 0.5, 0.8333, 0.4745], ["C", 0.5, 0.3333, 0.4745], ["C", 0.6667, 0.6667, 0.4745], ["C", 0.8333, 0.0, 0.4745], ["C", 0.6667, 0.1667, 0.4745], ["C", 0.8333, 0.5, 0.4745], ["C", 0.0, 0.8333, 0.4745], ["C", 0.0, 0.3333, 0.4745], ["Si", 0.1667, 0.6667, 0.4333], ["Si", 0.3333, 0.0, 0.4333], ["Si", 0.1667, 0.1667, 0.4333], ["Si", 0.3333, 0.5, 0.4333], ["Si", 0.5, 0.8333, 0.4333], ["Si", 0.5, 0.3333, 0.4333], ["Si", 0.6667, 0.6667, 0.4333], ["Si", 0.8333, 0.0, 0.4333], ["Si", 0.6667, 0.1667, 0.4333], ["Si", 0.8333, 0.5, 0.4333], ["Si", 0.0, 0.8333, 0.4333], ["Si", 0.0, 0.3333, 0.4333], ["C", 1.0, 0.5, 0.4197], ["C", 0.1667, 0.8333, 0.4197], ["C", 0.0, 0.0, 0.4197], ["C", 0.1667, 0.3333, 0.4197], ["C", 0.3333, 0.6667, 0.4197], ["C", 0.3333, 0.1667, 0.4197], ["C", 0.5, 0.5, 0.4197], ["C", 0.6667, 0.8333, 0.4197], ["C", 0.5, 1.0, 0.4197], ["C", 0.6667, 0.3333, 0.4197], ["C", 0.8333, 0.6667, 0.4197], ["C", 0.8333, 0.1667, 0.4197], ["Si", 1.0, 0.5, 0.3783], ["Si", 0.1667, 0.8333, 0.3783], ["Si", 0.0, 0.0, 0.3783], ["Si", 0.1667, 0.3333, 0.3783], ["Si", 0.3333, 0.6667, 0.3783], ["Si", 0.3333, 0.1667, 0.3783], ["Si", 0.5, 0.5, 0.3783], ["Si", 0.6667, 0.8333, 0.3783], ["Si", 0.5, 1.0, 0.3783], ["Si", 0.6667, 0.3333, 0.3783], ["Si", 0.8333, 0.6667, 0.3783], ["Si", 0.8333, 0.1667, 0.3783], ["C", 0.1667, 0.6667, 0.3646], ["C", 0.3333, 0.0, 0.3646], ["C", 0.1667, 0.1667, 0.3646], ["C", 0.3333, 0.5, 0.3646], ["C", 0.5, 0.8333, 0.3646], ["C", 0.5, 0.3333, 0.3646], ["C", 0.6667, 0.6667, 0.3646], ["C", 0.8333, 0.0, 0.3646], ["C", 0.6667, 0.1667, 0.3646], ["C", 0.8333, 0.5, 0.3646], ["C", 0.0, 0.8333, 0.3646], ["C", 0.0, 0.3333, 0.3646], ["H", 0.1667, 0.6667, 0.3412], ["H", 0.3333, 0.0, 0.3412], ["H", 0.1667, 0.1667, 0.3412], ["H", 0.3333, 0.5, 0.3412], ["H", 0.5, 0.8333, 0.3412], ["H", 0.5, 0.3333, 0.3412], ["H", 0.6667, 0.6667, 0.3412], ["H", 0.8333, 0.0, 0.3412], ["H", 0.6667, 0.1667, 0.3412], ["H", 0.8333, 0.5, 0.3412], ["H", 0.0, 0.8333, 0.3412], ["H", 0.0, 0.3333, 0.3412], ["Si", 0.9956, 0.4961, 0.0011], ["Si", 0.1674, 0.8361, 0.0016], ["Si", 0.9982, 0.0021, 0.9992], ["Si", 0.1621, 0.3302, 0.0002], ["Si", 0.3276, 0.6648, 0.9995], ["Si", 0.3301, 0.1664, 0.9988], ["Si", 0.4961, 0.4989, 0.001], ["Si", 0.6656, 0.828, 0.9995], ["Si", 0.5028, 0.0011, 0.9992], ["Si", 0.6629, 0.3323, 0.0018], ["Si", 0.8341, 0.6601, 0.9991], ["Si", 0.8278, 0.1646, 0.9985], ["C", 0.1629, 0.6656, 0.0138], ["C", 0.3362, 0.0022, 0.0133], ["C", 0.1652, 0.1652, 0.014], ["C", 0.3302, 0.4996, 0.0133], ["C", 0.4985, 0.8313, 0.0125], ["C", 0.4964, 0.3324, 0.0144], ["C", 0.6672, 0.663, 0.013], ["C", 0.8298, 0.9988, 0.0127], ["C", 0.6654, 0.1669, 0.0139], ["C", 0.8306, 0.4965, 0.0147], ["C", 0.9967, 0.8324, 0.0128], ["C", 0.9956, 0.3297, 0.0133], ["Si", 0.1661, 0.6663, 0.055], ["Si", 0.3346, 0.0012, 0.0547], ["Si", 0.1667, 0.1662, 0.0548], ["Si", 0.3328, 0.4999, 0.0548], ["Si", 0.4996, 0.833, 0.0543], ["Si", 0.4988, 0.3327, 0.0552], ["Si", 0.6672, 0.6658, 0.0547], ["Si", 0.8328, 0.0001, 0.0543], ["Si", 0.6667, 0.1666, 0.0549], ["Si", 0.8327, 0.4994, 0.0554], ["Si", 0.9987, 0.8331, 0.0545], ["Si", 0.9986, 0.3319, 0.0547], ["C", 0.1667, 0.5, 0.0686], ["C", 0.3333, 0.8333, 0.0686], ["C", 0.1667, 1.0, 0.0686], ["C", 0.3333, 0.3333, 0.0686], ["C", 0.5, 0.6667, 0.0686], ["C", 0.5, 0.1667, 0.0686], ["C", 0.6667, 0.5, 0.0686], ["C", 0.8333, 0.8333, 0.0686], ["C", 0.6667, 1.0, 0.0686], ["C", 0.8333, 0.3333, 0.0686], ["C", 0.0, 0.6667, 0.0686], ["C", 0.0, 0.1667, 0.0686], ["Si", 0.1667, 0.5, 0.1099], ["Si", 0.3333, 0.8333, 0.1099], ["Si", 0.1667, 1.0, 0.1099], ["Si", 0.3333, 0.3333, 0.1099], ["Si", 0.5, 0.6667, 0.1099], ["Si", 0.5, 0.1667, 0.1099], ["Si", 0.6667, 0.5, 0.1099], ["Si", 0.8333, 0.8333, 0.1099], ["Si", 0.6667, 1.0, 0.1099], ["Si", 0.8333, 0.3333, 0.1099], ["Si", 0.0, 0.6667, 0.1099], ["Si", 0.0, 0.1667, 0.1099], ["C", 0.1667, 0.6667, 0.1237], ["C", 0.3333, 0.0, 0.1237], ["C", 0.1667, 0.1667, 0.1237], ["C", 0.3333, 0.5, 0.1237], ["C", 0.5, 0.8333, 0.1237], ["C", 0.5, 0.3333, 0.1237], ["C", 0.6667, 0.6667, 0.1237], ["C", 0.8333, 0.0, 0.1237], ["C", 0.6667, 0.1667, 0.1237], ["C", 0.8333, 0.5, 0.1237], ["C", 0.0, 0.8333, 0.1237], ["C", 0.0, 0.3333, 0.1237], ["Si", 0.1667, 0.6667, 0.1649], ["Si", 0.3333, 0.0, 0.1649], ["Si", 0.1667, 0.1667, 0.1649], ["Si", 0.3333, 0.5, 0.1649], ["Si", 0.5, 0.8333, 0.1649], ["Si", 0.5, 0.3333, 0.1649], ["Si", 0.6667, 0.6667, 0.1649], ["Si", 0.8333, 0.0, 0.1649], ["Si", 0.6667, 0.1667, 0.1649], ["Si", 0.8333, 0.5, 0.1649], ["Si", 0.0, 0.8333, 0.1649], ["Si", 0.0, 0.3333, 0.1649], ["C", 1.0, 0.5, 0.1785], ["C", 0.1667, 0.8333, 0.1785], ["C", 0.0, 0.0, 0.1785], ["C", 0.1667, 0.3333, 0.1785], ["C", 0.3333, 0.6667, 0.1785], ["C", 0.3333, 0.1667, 0.1785], ["C", 0.5, 0.5, 0.1785], ["C", 0.6667, 0.8333, 0.1785], ["C", 0.5, 1.0, 0.1785], ["C", 0.6667, 0.3333, 0.1785], ["C", 0.8333, 0.6667, 0.1785], ["C", 0.8333, 0.1667, 0.1785], ["Si", 1.0, 0.5, 0.2198], ["Si", 0.1667, 0.8333, 0.2198], ["Si", 0.0, 0.0, 0.2198], ["Si", 0.1667, 0.3333, 0.2198], ["Si", 0.3333, 0.6667, 0.2198], ["Si", 0.3333, 0.1667, 0.2198], ["Si", 0.5, 0.5, 0.2198], ["Si", 0.6667, 0.8333, 0.2198], ["Si", 0.5, 1.0, 0.2198], ["Si", 0.6667, 0.3333, 0.2198], ["Si", 0.8333, 0.6667, 0.2198], ["Si", 0.8333, 0.1667, 0.2198], ["C", 0.1667, 0.6667, 0.2336], ["C", 0.3333, 0.0, 0.2336], ["C", 0.1667, 0.1667, 0.2336], ["C", 0.3333, 0.5, 0.2336], ["C", 0.5, 0.8333, 0.2336], ["C", 0.5, 0.3333, 0.2336], ["C", 0.6667, 0.6667, 0.2336], ["C", 0.8333, 0.0, 0.2336], ["C", 0.6667, 0.1667, 0.2336], ["C", 0.8333, 0.5, 0.2336], ["C", 0.0, 0.8333, 0.2336], ["C", 0.0, 0.3333, 0.2336], ["H", 0.1667, 0.6667, 0.2569], ["H", 0.3333, 0.0, 0.2569], ["H", 0.1667, 0.1667, 0.2569], ["H", 0.3333, 0.5, 0.2569], ["H", 0.5, 0.8333, 0.2569], ["H", 0.5, 0.3333, 0.2569], ["H", 0.6667, 0.6667, 0.2569], ["H", 0.8333, 0.0, 0.2569], ["H", 0.6667, 0.1667, 0.2569], ["H", 0.8333, 0.5, 0.2569], ["H", 0.0, 0.8333, 0.2569], ["H", 0.0, 0.3333, 0.2569], ["N", 0.1747, 0.8179, 0.6365], ["Si", 0.5058, 0.5148, 0.6688], ["O", 0.5602, 0.2801, 0.8681], ["O", 0.1241, 0.9572, 0.9196], ["O", 0.0202, 0.1071, 0.7414], ["O", 0.7908, 0.7136, 0.8273], ["O", 0.6894, 0.2397, 0.7979], ["O", 0.6379, 0.3007, 0.634], ["O", 0.103, 0.2201, 0.6801], ["O", 0.8591, 0.4618, 0.9129], ["O", 0.7516, 0.0415, 0.76], ["N", 0.5056, 0.6669, 0.9168], ["O", 0.6791, 0.9982, 0.8152], ["Si", 0.5036, 0.3331, 0.952], ["O", 0.0534, 0.097, 0.8324], ["Si", 0.6645, 0.0778, 0.9406], ["O", 0.0789, 0.9022, 0.7341], ["O", 0.7114, 0.8329, 0.6354], ["Si", 0.4024, 0.9869, 0.6935], ["O", 0.0965, 0.4569, 0.689], ["O", 0.2648, 0.1256, 0.8674], ["Zr", 0.3158, 0.6836, 0.9217], ["O", 0.9972, 0.8829, 0.8673], ["O", 0.4777, 0.9721, 0.6313], ["Si", 0.1781, 0.3874, 0.6705], ["Si", 0.9411, 0.7455, 0.8429], ["Si", 0.4939, 0.2495, 0.6546], ["O", 0.3539, 0.503, 0.8587], ["O", 0.5075, 0.5095, 0.6332], ["N", 0.8046, 0.7867, 0.9149], ["O", 0.466, 0.4543, 0.7383], ["Si", 0.9595, 0.9134, 0.9049], ["Si", 0.4128, 0.1362, 0.856], ["O", 0.2206, 0.7635, 0.7345], ["Si", 0.6314, 0.918, 0.7832], ["O", 0.8263, 0.3705, 0.6825], ["O", 0.93, 0.2433, 0.812], ["Zr", 0.7923, 0.429, 0.7701], ["O", 0.7223, 0.5667, 0.7778], ["Si", 0.0082, 0.6755, 0.6507], ["N", 0.3412, 0.1892, 0.9606], ["Si", 0.0934, 0.0703, 0.865], ["O", 0.8061, 0.1589, 0.9624], ["Si", 0.0041, 0.5734, 0.8925], ["O", 0.2924, 0.6281, 0.8168], ["O", 0.8095, 0.1003, 0.7044], ["Zr", 0.1049, 0.6285, 0.8251], ["Si", 0.4447, 0.4914, 0.9192], ["N", 0.2958, 0.149, 0.7663], ["Si", 0.123, 0.8063, 0.7135], ["O", 0.4584, 0.9961, 0.7259], ["Si", 0.2111, 0.4374, 0.8799], ["O", 0.311, 0.658, 0.9641], ["O", 0.0096, 0.0239, 0.964], ["Si", 0.3386, 0.8235, 0.6446], ["O", 0.3473, 0.4852, 0.6789], ["O", 0.5268, 0.0147, 0.9634], ["O", 0.6561, 0.1772, 0.9141], ["O", 0.5081, 0.5406, 0.8135], ["Si", 0.1848, 0.8564, 0.9323], ["O", 0.9792, 0.488, 0.9655], ["O", 0.0754, 0.7975, 0.8194], ["O", 0.0231, 0.0289, 0.6307], ["Zr", 0.4591, 0.106, 0.782], ["Si", 0.352, 0.5169, 0.8234], ["O", 0.1661, 0.3734, 0.6346], ["Si", 0.3943, 0.8363, 0.7436], ["N", 0.0227, 0.6657, 0.6892], ["O", 0.7857, 0.8599, 0.7269], ["O", 0.8254, 0.1643, 0.6342], ["N", 0.2683, 0.3933, 0.911], ["O", 0.3381, 0.6822, 0.6322], ["Si", 0.8453, 0.0272, 0.7331], ["N", 0.1583, 0.5603, 0.8873], ["O", 0.4942, 0.4799, 0.9643], ["Zr", 0.7462, 0.1723, 0.6719], ["O", 0.6459, 0.335, 0.9654], ["Si", 0.6693, 0.6541, 0.8004], ["O", 0.2337, 0.9471, 0.6911], ["N", 0.9603, 0.6129, 0.8596], ["N", 0.3324, 0.1657, 0.6379], ["O", 0.4562, 0.7396, 0.7302], ["Zr", 0.1265, 0.0603, 0.6666], ["Si", 0.9184, 0.5628, 0.943], ["Zr", 0.1533, 0.1804, 0.9373], ["O", 0.5202, 0.136, 0.6774], ["O", 0.3909, 0.8448, 0.6783], ["O", 0.4038, 0.1141, 0.8215], ["Si", 0.6725, 0.8043, 0.9289], ["O", 0.5222, 0.3926, 0.9184], ["Si", 0.7842, 0.769, 0.6604], ["O", 0.8432, 0.6345, 0.9633], ["Zr", 0.6005, 0.6768, 0.7327], ["O", 0.9323, 0.8872, 0.6775], ["N", 0.0622, 0.6877, 0.9225], ["O", 0.958, 0.5097, 0.7967], ["Si", 0.6222, 0.1731, 0.8797], ["O", 0.1526, 0.3222, 0.9651], ["O", 0.9186, 0.4702, 0.7343], ["O", 0.6666, 0.809, 0.9647], ["Si", 0.073, 0.2559, 0.8266], ["O", 0.1793, 0.8553, 0.9668], ["N", 0.8575, 0.6825, 0.6381], ["Si", 0.1576, 0.0787, 0.7414], ["O", 0.4655, 0.0274, 0.8704], ["O", 0.666, 0.9518, 0.9213], ["Si", 0.9694, 0.488, 0.7005], ["O", 0.0817, 0.3183, 0.8594], ["O", 0.3352, 0.8778, 0.9195], ["Si", 0.4126, 0.2853, 0.7416], ["O", 0.2229, 0.3609, 0.8099], ["N", 0.0237, 0.0922, 0.8964], ["O", 0.2832, 0.1852, 0.7153], ["N", 0.4626, 0.9072, 0.7767], ["N", 0.6456, 0.6618, 0.6839], ["O", 0.748, 0.1967, 0.856], ["N", 0.641, 0.7662, 0.7792], ["Si", 0.7603, 0.1705, 0.8213], ["O", 0.9992, 0.5316, 0.6345], ["O", 0.5167, 0.371, 0.6779], ["O", 0.5638, 0.2804, 0.7508]]}, "definitions": "The barrier for holes is the channel's valence edge less the insulator's, and that for electrons is the insulator's conduction edge less the channel's. By our own rule, the glass's valence edge passes over one filled level for every 20 anions, which in oxides usually puts it 0.2 to 0.7 eV under the highest, and with nitrogen can put it further. Its conduction edge passes over up to as many empty levels that are spread over fewer than ten atoms.", "run_times": ["r²SCAN and HSE06 on the channel's crystal (8 atoms): 8 s on 16 vCPUs (Intel Xeon).", "melt, quench and vibrations of the glass with PET-MAD, 6 runs (113 atoms): 1,919 to 2,531 s each on 4 vCPUs (AMD EPYC).", "r²SCAN relaxation of the glass in the DFT code, 6 runs (113 atoms): 293 to 877 s each on 16 vCPUs (Intel Xeon).", "levels of the glass in the DFT code, once with HSE06 and twice with dielectric-dependent PBE0, 6 runs (113 atoms): 265 to 465 s each on 16 vCPUs (Intel Xeon).", "melt and quench of the insulator on the channel with PET-MAD, 10 runs (289 atoms): 827 to 1,871 s each on 16 vCPUs (AMD EPYC, Intel Xeon).", "r²SCAN relaxation of the stack in the DFT code, 10 runs (385 atoms): 157 to 227 s each on 16 vCPUs (AMD EPYC, Intel Xeon)."]}